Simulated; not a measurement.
{"formula": "Cu3VS4", "space_group": "P-43m", "property": "relaxed structure and ground state", "method": {"name": "LAK", "program": "VASP 6.6.1", "in_general": "The crystal is relaxed with density functional theory in VASP, a plane-wave PAW code, using LAK, a meta-GGA functional, with spin. DFT starts from a learned potential's guess (PET-MAD or PET-OMat) where that lies near the starting structure, and from the starting structure too where the guess goes far. A few collinear magnetic orders are tried wherever a moment survives, and the relaxation keeps the starting symmetry unless such an order lowers it. All this is at 0 K, for perfectly ordered crystals, without zero-point energy, spin–orbit coupling, a Hubbard U or long-range dispersion forces. VASP gives the energies, forces and stresses, and our own optimiser moves the atoms and the cell, with the stress corrected for the finite cutoff."}, "structure": {"cell": {"a": 5.468}, "sites": [["Cu", "3c", 0, 0.5, 0.5], ["V", "1b", 0.5, 0.5, 0.5], ["S", "4e", 0.2659, 0.2659, 0.2659]], "relaxed_in": "LAK", "starting_structure": "a measured one from the Crystallography Open Database", "before_relaxation": {"space_group": "P-43m", "cell": {"a": 5.391}, "sites": [["Cu", "3c", 0, 0.5, 0.5], ["V", "1b", 0.5, 0.5, 0.5], ["S", "4e", 0.2628, 0.2628, 0.2628]]}}, "values": {"volume_Å3_per_atom": 20.44, "density_g_per_cm3": 3.76, "formation_energy_eV_per_atom": -0.751, "band_gap_eV": 1.24, "least_direct_gap_eV": 1.55, "magnetic_order": "none"}, "measured": ["Measured at an unlisted temperature: a = 5.391 Å (Trojer, American Mineralogist 51, 890, 1966; COD 9000142). The relaxed volume is 4.3% larger. In the measured cell, the relaxed fractional coordinates put every atom within 0.03 Å of its measured place."], "notes_on_the_results": {"notes": ["Relaxed Cu₃VS₄: space group P-43m, 8 atoms in the primitive cell, 20.44 Å³ per atom, 3.76 g/cm³", "Neighbours: Cu has 4 S at 2.32 Å and 2 V at 2.73 Å [CuS₄ tetrahedron, angles 102 to 113°]. V has 4 S at 2.22 Å and 6 Cu at 2.73 Å [VS₄ tetrahedron]. S has 1 V at 2.22 Å and 3 Cu at 2.32 Å. The shortest Cu–Cu distance is 3.87 Å.", "Formation energy: −0.751 eV per atom, from fcc Cu (space group Fm-3m), bcc V (space group Im-3m, antiferromagnetic in LAK, unlike the real metal) and orthorhombic S₈ (space group Fddd).", "Magnetism: no moments survive from a start with parallel spins.", "Band gap (LAK): 1.24 eV, indirect, from R to X. The least direct gap is 1.55 eV, at a point near k = (0.5, 0.5, 0.15). Here k is in the reciprocal axes of the conventional cell."]}, "run_times": {"this_calculation": ["VASP, LAK single point, 2 runs (8 atoms): 52 s (32 k-points, spin-polarised, light settings) and 82 s (128 k-points) on 4 vCPUs (AMD EPYC).", "The learned potential PET-OMat, finite-difference Hessian to precondition DFT's relaxation (8 atoms): 14 s on 4 vCPUs (AMD EPYC).", "VASP, LAK relaxation (8 atoms, 32 k-points, 4 steps): 3.0 min on 4 vCPUs (AMD EPYC).", "VASP, LAK single point with band energies (8 atoms, 54 k-points, bands at 70 k-points): 3.1 min on 4 vCPUs (AMD EPYC).", "Together these used 34 vCPU-minutes."]}}